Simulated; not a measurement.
{"formula": "CsKCd2F6", "space_group": "P4/mmm", "property": "refractive index and optical absorption", "method": {"name": "r²SCAN by independent particles, moved to HSE06's gap, without excitons, local fields, phonons or spin–orbit coupling", "program": "dft", "known_error": "In our tests on 54 crystals with direct gaps over 1.2 eV, it missed the refractive index measured below the gap by 3% on average, while Abbe numbers were about a quarter too high, and absorption near the edge was often only half the measured."}, "notes": ["The onsets rest on HSE06's gap, which is too narrow in such halides, and leave out excitons, which lower a real edge and so take back part of that error. In our tests on five, that gap lay from 1.5 eV under the measured edge of absorption to 0.3 above it.", "The remaining notes are on the crystal's structure and ground state.", "The gap of a halide in r²SCAN is typically 25 to 35% too narrow, by our tests."], "structure": {"cell": {"a": 4.429, "c": 8.852}, "sites": [["Cs", "1a", 0, 0, 0], ["K", "1b", 0, 0, 0.5], ["Cd", "2h", 0.5, 0.5, 0.2532], ["F", "1c", 0.5, 0.5, 0], ["F", "1d", 0.5, 0.5, 0.5], ["F", "4i", 0, 0.5, 0.2613]], "relaxed_in": "r²SCAN", "starting_structure": "a calculated one, made by putting other elements into a structure from the Materials Project or the Crystallography Open Database and relaxing it with the learned potential PET-OMat"}, "values": {"refractive_index_at_long_wavelengths": 1.52, "electronic_permittivity": 2.3, "refractive_index_at_589_nm": 1.53, "birefringence_at_long_wavelengths": 0.0, "birefringence_at_589_nm": 0.0, "abbe_number": 73, "onset_of_direct_absorption_at_1_per_μm_eV": 6.94, "onset_above_band_gap_eV": 1.66, "onset_of_direct_absorption_at_10_per_μm_eV": 7.38, "direct_absorption_at_589_nm_per_μm": 0, "efficiency_of_an_ideal_solar_cell_0.5_μm_thick_by_direct_absorption_percent": 0.0}, "ground_state": {"method": "r²SCAN", "program": "dft", "energy_above_hull_meV_per_atom": 12, "magnetic_order": "none"}, "notes_on_the_results": {"notes": ["Every transition is moved up by 1.38 eV, which makes the least direct gap 6.84 eV, as in HSE06. The band gap in HSE06 is 5.28 eV, and without phonons nothing is absorbed between the two.", "The transition across r²SCAN's least direct gap, at Γ, is weak: its Kane energy 2|p|²/m is 0.01 eV, as a mean over polarisations (0.02 across c and 0.00 along c). That is summed over the 2 transitions within about 0.03 eV of the lowest. The first transition at that point whose mean Kane energy is 1 eV or more lies 0.10 eV higher.", "The polarisations' onsets lie close together: their spread, from where one reaches 1 per μm to where all do, is 0.01 eV.", "Up to 14 eV, the mean ε₂, smoothed by 0.1 eV, has peaks of 1.7 at 8.7 eV, 1.2 at 9.6 eV and 1.4 at 11.5 eV."]}, "run_times": {"this_property": ["HSE06 single point with band energies (10 atoms, 75 k-points, bands at 3 k-points): 15 s on 16 vCPUs (Intel Xeon).", "r²SCAN single point with independent-particle optics (10 atoms, 100 k-points, 50-point k-mesh for the optics, 86 bands, k·p interpolation between the k-points): 81 s on 4 vCPUs (Intel Xeon).", "r²SCAN single point with independent-particle optics (10 atoms, 100 k-points, 1 k-point for the optics, 22 empty bands): 24 s on 4 vCPUs (Intel Xeon).", "Together these used 11 vCPU-minutes."]}}